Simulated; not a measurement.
{"formula": "Rb2VCl3F", "space_group": "Immm", "property": "effective masses", "method": {"name": "r²SCAN+U+rVV10 without spin–orbit coupling or phonons, as the bare bands' conductivity masses, averaged over each edge's carriers at 300 K", "program": "The DFT code and BoltzTraP2 26.3.1"}, "notes": ["A carrier's mass is the harmonic mean over directions.", "The distance to the next band is the least at one k-point, among the states within 0.1 eV of the edge.", "The moments are held in their order, which a real crystal may have lost at 300 K. Another order, even of nearly the same energy, can halve or double a heavy mass.", "Values are capped at 50 mₑ. A heavier mass is only rough, and the interpolation's noise can make it far too light.", "These masses can depend strongly on the U, and with the same U two codes differed by a quarter in one of our tests. Real carriers in such a crystal may hop as small polarons, which are left out.", "The remaining notes are on the crystal's structure and ground state.", "In our tests on five chlorides and bromides, the gap in r²SCAN with a U was up to 1.5 eV too narrow. We have tested no fluoride, whose gap may be several eV too narrow.", "r²SCAN+U+rVV10 can choose the wrong magnetic order, or give one to a crystal that really has none."], "caution": "Some of these results are doubtful; see the notes after them.", "structure": {"cell": {"a": 4.187, "b": 5.027, "c": 16.407}, "sites": [["Rb", "4i", 0, 0, 0.3537], ["V", "2a", 0, 0, 0], ["Cl", "2d", 0.5, 0, 0.5], ["Cl", "4i", 0, 0, 0.1546], ["F", "2b", 0, 0.5, 0.5]], "relaxed_in": "r²SCAN+U+rVV10 (U = 1 eV on V)", "starting_structure": "a calculated one from the Alexandria database"}, "values": {"electron_mass_mₑ": 1.5, "electron_masses_by_direction_mₑ": {"along b": 0.5, "along c": 35, "along a": 47}, "electron_density_of_states_mass_mₑ": 4.7, "effective_density_of_conduction_states_at_300_K_per_cm3": 2.5e+20, "distance_to_the_next_conduction_band_of_its_spin_eV": 0.48, "hole_mass_mₑ": 33, "hole_masses_by_direction_mₑ": {"along b": 19, "along a": 30, "along c": "over 50"}, "hole_density_of_states_mass_mₑ": 21, "effective_density_of_valence_states_at_300_K_per_cm3": 2.4e+21, "distance_to_the_next_valence_band_of_its_spin_eV": 0.0}, "ground_state": {"method": "r²SCAN+U+rVV10", "program": "dft", "energy_above_hull_meV_per_atom": 23, "magnetic_order": "antiferromagnetic"}, "notes_on_the_results": {"notes": ["Holes: 18.6 mₑ along b, 29.6 along a and 410 along c, with a harmonic mean of 33.3. Their density-of-states mass, with all bands and valleys, is 21.1 mₑ. At the edge's own wavevector, the next band of its spin lies 0.03 eV lower. Among the states within 0.1 eV of the edge, that vertical distance falls to zero.", "The magnetic cell is twice as large as the crystal's primitive cell. That folds the bands, so the next band can be the same one, brought from another wavevector."], "on_the_method": {"known_error": "We have no test on magnets or on bands as narrow as its holes', whose masses depend strongly on the functional and the U, and whose real carriers often hop as small polarons."}}, "run_times": {"this_property": ["r²SCAN+U+rVV10 single point with band energies, 6 runs (14 atoms, 144 k-points, spin-polarised): from 12 s (bands at 53 k-points) to 98 s (bands at 320 k-points) on 16 vCPUs, summing to 3.2 min.", "BoltzTraP2, band interpolation and Boltzmann transport (14 atoms, 10 bands, 571 irreducible k-points): 4 s on 4 vCPUs (AMD EPYC).", "Together these used 51 vCPU-minutes."]}}